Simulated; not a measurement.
{"formula": "ScMnCoB2", "space_group": "I-4m2", "property": "magnetocrystalline anisotropy and orbital moments", "method": {"name": "r²SCAN with spin–orbit coupling, in the projected form, by second variation, summed by tetrahedra", "program": "dft", "known_error": "On 20 ferromagnetic metals in our tests, given their measured structures and orders, it had the measured easy direction for 16 and the anisotropy constant within a factor of two for 10, but another order can reverse its sign. r²SCAN has no unique form for spins that can tilt. On 60 random magnets with small cells, in the DFT code but with smearing, older PAW data and coarser k-meshes, the spin–orbit part in its multicollinear form, which we trust less, differed from the projected form's by a median of 21%, and had the other sign for 6. In the projected form, second variation came within 10% of self-consistent runs for 56 of the 58 of those that had both."}, "notes": ["In the calculated order, spins are parallel out to 3.42 Å, and opposed in all of the Co–Mn pairs at 4.52 Å and in none of the Co–Co pairs at 4.83 Å. The real crystal's pattern can be another.", "The anisotropy is for 0 K, and includes the dipolar energy. We haven't tested the orbital moments against measurements.", "The remaining notes are on the crystal's structure and ground state.", "r²SCAN puts the magnetic metals Cr, Fe and Co too low in energy beside many of their compounds, so one that has been made can seem unstable, most of all where that element is among its competing phases.", "r²SCAN can give a metal moments that are too large, or that the real one lacks, and can choose the wrong order."], "structure": {"cell": {"a": 3.416, "c": 9.039}, "sites": [["Sc", "2a", 0, 0, 0], ["Mn", "2c", 0, 0.5, 0.25], ["Co", "2d", 0, 0.5, 0.75], ["B", "4e", 0, 0, 0.3987]], "relaxed_in": "r²SCAN", "starting_structure": "a calculated one from the Alexandria database"}, "values": {"anisotropy_constant_MJ_per_m3": 1.47, "anisotropy_energy_meV_per_magnetic_atom": 0.24, "easy_axis": "c", "direction_is_clear_of_the_k_point_error": true, "orbital_moments_μB": {"spins along c": {"Mn": 0.013, "Co": 0.051}, "spins along a": {"Mn": 0.012, "Co": 0.042}}}, "ground_state": {"method": "r²SCAN", "program": "dft", "energy_above_hull_meV_per_atom": 91, "magnetic_order": "antiferromagnetic"}, "notes_on_the_results": {"notes": ["Spin–orbit coupling is added to the collinear state by second variation. In r²SCAN the spin moments within atomic spheres are Mn ±2.41, Co ±1.19, B ±0.09 μB. The magnetic atoms are taken to be those of Mn and Co.", "The easy axis is c. Spins at right angles to it, along a, cost 0.243 meV per magnetic atom more, so K = 1.47 MJ/m³, to within about 0.05 from the k-points and how they are summed.", "In meV per magnetic atom, the energy along a less that along c is made of +0.311 from spin–orbit coupling in second variation with smearing, +0.015 from removing the smearing and −0.083 from the dipolar fields between the atoms (without a sample's shape). Half the change in each element's spin–orbit energy is Sc +0.004, Mn +0.092, Co +0.210, B +0.000. That splits what two elements cause together equally between them, and would add up to the first part if second order were exact.", "Orbital moments are means over a site's atoms, projected on orthogonalised (Löwdin) atomic orbitals, in second variation, and positive where parallel to the atom's spin.", "The dipolar part is summed over the spin density of the run without spin–orbit coupling. It leaves out each atom's field on itself, taking an atom to be all the points that lie nearest to it. With touching spheres as the atoms, it would be −0.082 meV per magnetic atom, in place of −0.083.", "In its projected form, r²SCAN sees the spin density only along the direction that is being tested, so a tilt of the spins away from that direction has no exchange field.", "The finest k-mesh has 3,456 points. The directions' energies are summed on it by tetrahedra, which have no smearing but converge more slowly with the k-mesh. The density, the spin and orbital moments and the elements' shares have a Gaussian smearing of 0.1 eV. The PAW data and the cutoff, of 561 eV, are the defaults of the DFT code."]}, "run_times": {"this_property": ["r²SCAN single point (10 atoms, 432 k-points, spin-polarised): 26 s on 4 vCPUs (Intel Xeon).", "NumPy and SciPy, dipolar sum over the spin density: 5 s on 4 vCPUs (Intel Xeon).", "r²SCAN single point with force-theorem magnetic anisotropy, continued from the converged state (10 atoms, 432 k-points, 3,456-point k-mesh for the non-self-consistent bands, spin-polarised): 3.8 min on 4 vCPUs (Intel Xeon).", "Together these used 17 vCPU-minutes."]}}